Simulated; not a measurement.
{"formula": "Ag2Ta4O11", "space_group": "R-3c", "property": "point defect", "of": {"defect": "F on O's site", "site": ["O", "36f", 0.0347, 0.2768, 0.531]}, "method": {"name": "r²SCAN supercell at one k-point, searched from several starting structures in PBEsol, corrected for its size, and set against HSE06's band edges", "program": "VASP 6.6.1, with our DFT code for the band edges and the permittivity, and pydefect 0.10.1 for the correction"}, "notes": ["Charges from +1 to −1 were calculated, in a supercell of 102 atoms whose images lie 10.8 Å apart. There, at one mean-value k-point, away from Γ, VASP relaxed twelve defect structures with PBEsol, and then, with r²SCAN, the best at each charge that the defect held. A relaxation stops, often at its first step in the second functional, once it is predicted to gain under 4 meV more in the first or 8 meV in the second, and that gain is counted. One that runs out of steps may have up to 50 meV left. The size correction (after Kumagai and Oba) uses a static permittivity of 59 to 107 by axis. Of three sites it is on the one that is lowest at a charge of +1, by 0.18 and 0.67 eV in PBEsol. Its other charges were started only there, and on another site its levels may differ.", "Only the nearest neighbours are listed, so longer bonds may be left out. In such a compound of Ta, HSE06's gap may be too wide as well as too narrow, and the levels' depths err with it. The edges' error also passes into the formation energies of charged states, and of those with a shallow or localised carrier.", "The remaining notes are on the crystal's structure and ground state.", "r²SCAN puts Cu's and Ag's filled d levels too high, so such a compound's gap is typically 0.8 to 1.5 eV too narrow, and can close."], "caution": "Some of these results are doubtful; see the notes after them.", "values": {"host_band_gap_eV": 4.13, "stable_charges": [1, 0], "further_charges_may_be_stable": true, "transition_levels": [{"charges": "+1/0", "above_valence_band_eV": 4.13, "below_conduction_band_eV": 0.0, "kind": "shallow donor"}], "formation_energy_with_fermi_level_at_valence_band_top_eV": {"+1": -1.52, "0": 2.61}, "formation_energy_with_fermi_level_in_mid_gap_eV": 0.54, "growth_for_these_energies": {"chemical_potentials_from_elements_at_0_K_eV": {"F": -2.78, "O": -0.91}, "in_equilibrium_with": ["elemental Ag", "solid Ta₂O₅ (structure by analogy)", "solid Ta₃O₇F from the Materials Project"]}}, "structure": {"cell": {"a": 6.213, "c": 36.957}, "sites": [["Ag", "12c", 0, 0, 0.1707], ["Ta", "6b", 0, 0, 0], ["Ta", "18e", 0.3635, 0, 0.25], ["O", "12c", 0, 0, 0.0932], ["O", "18e", 0.752, 0, 0.25], ["O", "36f", 0.0347, 0.2768, 0.531]], "relaxed_in": "r²SCAN", "starting_structure": "a calculated one from the Materials Project"}, "ground_state": {"method": "r²SCAN", "program": "our DFT code", "energy_above_hull_meV_per_atom": 0, "magnetic_order": "none"}, "notes_on_the_results": {"notes": ["Aligned by the mean electrostatic potential, HSE06's valence-band top lies 0.83 eV below r²SCAN's, and its conduction-band bottom 0.47 eV above r²SCAN's, whose gap is 2.83 eV with the supercell's settings. These values leave out spin–orbit coupling, which narrows the ground state's gap by 0.04 eV. Unless it is said below, a deep level stays put while those edges move, so its depth changes by that edge's shift.", "The level (+1/0) is shallow: no deeper state of its electron was found by a search that began in PBEsol, and a hydrogen-like model with a calculated band mass of 0.51 free-electron masses binds it by under 0.01 eV.", "At a charge of +1, it has 2 Ta at 2.13 to 2.17 Å, where O had 2 Ta at 1.98 Å.", "By these energies the crystal can't form from O₂ at 1000 K and 1 bar (−1.10 eV for O), so the growth that needs the least of that gas is taken, whether or not it is the best.", "At a charge of −1 the extra electrons spread widely from each of the search's usual starting structures that settled in PBEsol, whose conduction band lies too low. So four distorted starting structures were relaxed again at a k-point where that band lies 0.18 eV higher. None gave a settled structure with those electrons localised in the gap. A DX centre isn't ruled out.", "With the Fermi level less than 1.52 eV above the valence-band top its energy is below zero, so it would form until it had pushed the Fermi level back."], "on_the_method": {"known_error": "Twenty donors' levels were 0.15 eV from measured ones on average, but the seven deeper than 0.1 eV were 0.4 off and the worst 1.4; formation energies were 0.5 eV off for Schottky and Frenkel pairs, nearly all in halides, and a like calculation of neutral oxygen vacancies was 0.8 eV off."}}, "run_times": {"this_property": ["Our DFT code, r²SCAN single point (34 atoms, 32 k-points): 22 s on 4 vCPUs (Intel Xeon Platinum 8259CL).", "Our DFT code, HSE06 single point with band energies (34 atoms, 32 k-points, bands at 2 k-points): 96 s on 16 vCPUs (AMD EPYC).", "Our DFT code, r²SCAN single point with band energies (34 atoms, 50 k-points, bands at 4 k-points): 31 s on 4 vCPUs (Intel Xeon Platinum 8124M).", "Our DFT code, r²SCAN DFPT Γ-point phonons, permittivity and Born charges with their ground state (34 atoms, 49 k-points, further k-points of its own for the field's response): 2.8 min on 16 vCPUs (AMD EPYC).", "pydefect, finite-size charge corrections, 15 runs: 2 to 3 s each on 4 vCPUs (AMD EPYC), summing to 35 s.", "Its runs, timed or not, include those on the perfect crystal, and any on an element, but not those behind its hull of competing phases."]}}